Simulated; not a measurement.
{"formula": "Li2ZnW2O8", "space_group": "P-1", "property": "orbital make-up of the electronic states", "method": {"name": "r²SCAN, with Löwdin's projections of the states", "program": "our DFT code", "known_error": "In our tests on 61 crystals, our DFT code and VASP agreed within 0.05 eV on a centre and 1 point on a share nine times in ten, but another choice of orbitals often changes a share by 10 to 60% of itself, and typically moves a centre by 0.1 eV, or by 0.3 for an early metal's d and 0.7 for a metal's p."}, "notes": ["Our DFT code projects the states on free atoms' orbitals, made orthogonal by Löwdin's method, and our own script averages over energy, so counts and shares are approximate.", "A shell's centre is the mean energy of the middle 80% of its filled states, over all its element's atoms, and its marks are the means around their 10% and 90% points. Its count includes its share of the bonds, so a formally empty shell has one too.", "What a shell has below the lowest energy that is counted, as in the 2s bands of N, O and F, is left out, so its count can be short.", "In our tests against measurement (in arXiv:1505.05245 and arXiv:2007.11150), r²SCAN put the d states of Zn and Cd 1.6 to 3.2 eV too high.", "Energies are from the valence-band top, and states are counted down to −12 eV, or −17 for Zn 3d. A shell may have gaps between its marks, so its centre is a mean and needn't be a level. Weight in a distant band can pull a mark far out, and the centre too.", "The shares of the highest filled and the lowest empty state are means over any states that are degenerate with them. Those within 0.3 eV can differ, since a flatter band nearby can outweigh that state.", "The rest of the states lies in shells that aren't named, such as most elements' outer s, or in no orbital, as between the atoms. Most metals' empty p shells aren't projected on, so their neighbours' counts and shares take in part of that weight.", "These states are calculated without spin–orbit coupling, which would split W 5d.", "The remaining notes are on the crystal's structure and ground state.", "In a wide-gap oxide of Ti, V, Nb, Ta, Mo or W, the gap in r²SCAN is typically 0 to 15% below the measured edge of absorption, by our tests."], "values": {"filled_shells": {"Zn 3d": {"electrons_per_atom": 9.9, "centre_eV": -4.11, "lower_mark_eV": -5.4, "upper_mark_eV": -2.0}, "W 5d": {"electrons_per_atom": 3.1, "centre_eV": -4.29, "lower_mark_eV": -5.7, "upper_mark_eV": -2.2}, "O 2p": {"electrons_per_atom": 4.9, "centre_eV": -2.62, "lower_mark_eV": -5.3, "upper_mark_eV": -0.7}}, "shares_within_0.3_eV_of_the_valence_band_top_percent": {"O 2p": 87, "Zn 3d": 10, "W 5d": 1, "the rest": 2}, "shares_within_0.3_eV_of_the_conduction_band_bottom_percent": {"W 5d": 66, "O 2p": 24, "the rest": 9}, "shares_of_the_highest_filled_state_percent": {"O 2p": 83, "Zn 3d": 14, "W 5d": 1, "the rest": 2}, "shares_of_the_lowest_empty_state_percent": {"W 5d": 58, "O 2p": 23, "the rest": 19}}, "structure": {"cell": {"a": 4.915, "b": 5.641, "c": 5.871, "alpha": 108.65, "beta": 91.88, "gamma": 115.9}, "sites": [["Li", "2i", 0.4742, 0.9327, 0.2538], ["Zn", "1a", 0, 0, 0], ["W", "2i", 0.2356, 0.4639, 0.6654], ["O", "2i", 0.0144, 0.7498, 0.19], ["O", "2i", 0.0529, 0.7216, 0.6648], ["O", "2i", 0.4541, 0.2764, 0.5449], ["O", "2i", 0.4666, 0.2398, 0.0795]], "relaxed_in": "r²SCAN", "starting_structure": "a calculated one from the Open Quantum Materials Database"}, "ground_state": {"method": "r²SCAN", "program": "our DFT code", "energy_above_hull_meV_per_atom": 0, "magnetic_order": "none"}, "run_times": {"this_property": ["Our DFT code, r²SCAN single point with density of states (13 atoms, 180 k-points, 1,560-point k-mesh for the density of states): 44 s on 16 vCPUs (Intel Xeon)."]}}